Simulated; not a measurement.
{"material": "amorphous C₇₆H₂₄ at 2.646 g/cm³", "family": "covalent amorphous films", "design": {"base": "C", "second": "H", "second_percent": 24, "third": null, "third_percent": 0, "fourth": null, "fourth_percent": 0, "packing": 90}, "nominal_atomic_percent": {"C": 76.0, "H": 24.0}, "method": "Learned potentials (NEPs) cooled 6 melts of about 118 atoms (starting temperature 4000 K) at 8.8 to 560 K/ps, at the design's density. Of several coolings of each, the amorphous one of lowest energy was annealed by the learned potential PET-MAD. The amorphous ones were 6 from NEP89. r²SCAN+rVV10 then relaxed each glass's atoms at 0 K. Springs hindered gas molecules from forming while it was hot, and where there is Si they also hinder any O from bonding to C or H. The density is an input. So fast a quench leaves far more dangling bonds than a real film has, and the composition may really crystallise or unmix. VASP then calculated the cells in r²SCAN+rVV10 at one k-point, without spin. A cell counts as relaxed if no force is over 0.15 eV/Å. A learned potential proposes how the ions follow a strain or a field, and directions in which it slides are pinned. That can leave one cell's modulus a fifth too high. The moduli are Voigt's averages, an upper bound. Neighbours are counted within 0.4 Å of the sum of their covalent radii but not across four-membered rings, and their means are over the atoms other than hydrogen. The mean bond length averages each kind of bond's median, and leaves out bonds to hydrogen. The formation energy is from the elements' crystals and molecules, whose runs had their own cutoff and k-meshes, with no correction. The electrons' responses are plain r²SCAN's. The spectrum is of independent electrons on a finer mesh, with the empty bands raised by HSE06's shift. The index is at 633 nm, from ε∞ in a finite field, with that spectrum's dispersion. A defect's absorption can pull a cell's index below √ε∞.", "check_against_measurements": {"summary": "Against measurements on deposited films, at their measured densities, this method's mean error, and its root-mean-square error in a change, were: Young's modulus 15% high and 31% (9 cases, and 4 with no value); index 31% high and 76% (10 cases, and 7 with no value); dielectric constant κ 4% low and 23% (13 cases, and 1 with no value). Over amorphous materials of all sorts, they were 1% high and 2% for 50 bond lengths, and 1% high and 13% for 53 coordination numbers. The index did no better than predicting no change. No formation energy or thermal conductivity was compared.", "properties": {"Young's modulus": {"bar": "missed, with an error in a change of 31%, against a bar of 22% and 143% for predicting no change", "least_change_taken_as_resolved": "37%"}, "dielectric constant κ": {"bar": "missed, with an error in a change of 23%, against a bar of 15% and 40% for predicting no change", "least_change_taken_as_resolved": "27%"}, "mean bond length": {"bar": "missed, with an error in a change of 2.7% among films, against a bar of 2% and 22% for predicting no change", "least_change_taken_as_resolved": "4%"}, "mean coordination number": {"bar": "missed, with an error in a change of 13% (15% among films), against a bar of 10% and 69% for predicting no change", "least_change_taken_as_resolved": "17%"}}, "failed": {"refractive index": "an error in a change of 76%, against a bar of 3.5% and 18% for predicting no change"}}, "density_g_per_cm3": {"mean": 2.646, "standard_error": 0.0, "cells": 6}, "youngs_modulus_gpa": {"mean": 451.66, "standard_error": 6.819, "cells": 6}, "mean_coordination": {"mean": 3.544, "standard_error": 0.019, "cells": 6}, "mean_bond_length_angstrom": {"mean": 1.492, "standard_error": 0.006, "cells": 6}, "formation_energy_ev_per_atom": {"mean": 0.382, "standard_error": 0.01, "cells": 6}, "pressure_gpa": {"mean": 19.826, "standard_error": 1.493, "cells": 6}, "reuss_lower_bound_on_youngs_modulus_gpa": 413.8, "neighbours": {"C": {"C": {"number": 3.228, "median_distance_angstrom": 1.492}, "H": {"number": 0.315, "median_distance_angstrom": 1.082}}, "H": {"C": {"number": 1.0, "median_distance_angstrom": 1.082}}}, "notes_on_the_results": {"remarks": ["Cell 1 gave no response to a field. Its ε∞ was very uneven or far too large, as a level in the gap can make it, and is left out.", "Cell 2 gave no response to a field. Its ε∞ was very uneven or far too large, as a level in the gap can make it, and is left out.", "Cell 3 gave no response to a field. Its ε∞ was very uneven or far too large, as a level in the gap can make it, and is left out.", "Cell 4 gave no response to a field. Its ε∞ was very uneven or far too large, as a level in the gap can make it, and is left out.", "HSE06's highest filled and lowest empty levels at Γ, which may be a defect's, lie 0.53, 0.74, 0.80, 0.62 eV apart in the cells. It puts the six levels on each side of the gap 0.71 eV further apart, on average, than r²SCAN does."]}, "run_times": ["melt and quenches on learned NEPs in LAMMPS, and an anneal on PET-MAD-S 1.6, 6 runs (117 to 123 atoms): 5,753 to 7,271 s each on 4 vCPUs (AMD EPYC).", "r²SCAN+rVV10 relaxation in VASP, 6 runs (117 to 123 atoms): 245 to 1,167 s each on 16 vCPUs (AMD EPYC).", "r²SCAN response to a field in VASP, 4 runs (117 atoms): 680 to 1,398 s each on 16 vCPUs (AMD EPYC, Intel Xeon).", "r²SCAN+rVV10 force constants in VASP, 4 runs (117 atoms): 346 to 723 s each on 16 vCPUs (AMD EPYC).", "r²SCAN+rVV10 elastic constants in VASP, 6 runs (117 to 123 atoms): 451 to 778 s each on 16 vCPUs (AMD EPYC, Intel Xeon).", "HSE06 levels in VASP, 4 runs (117 atoms): 43 to 87 s each on 16 vCPUs (AMD EPYC, Intel Xeon).", "r²SCAN optical spectrum in VASP, 4 runs (117 atoms): 279 to 409 s each on 16 vCPUs (AMD EPYC)."]}